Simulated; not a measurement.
{"formula": "C24H20O4PRe", "space_group": "I-4", "property": "band gap", "method": {"name": "HSE06, without phonons or spin–orbit coupling, but for the values that name the coupling", "program": "dft", "known_error": "In our tests on crystals of molecules or rare-gas atoms, HSE06's gap was 2 to 4.6 eV narrower than our G₀W₀'s and 3.8 narrower than one measured band gap, though 0.3 above one edge of absorption."}, "notes": ["HSE06's band edges were sought on its k-mesh, at points where the ground state's bands lie at or near their edges, and where its own levels pointed to a narrower gap. So a place that symmetry doesn't fix is usually taken from those bands, and is only rough.", "The change that spin–orbit coupling makes to the gap is from HSE06 made self-consistent with it.", "Coordinates of k are in the reciprocal axes of the conventional cell."], "caution": "The crystal's structure or ground state is in some doubt; see the notes after the results.", "structure": {"cell": {"a": 12.287, "c": 6.788}, "sites": [["Re", "2a", 0, 0, 0], ["H", "8g", 0.0107, 0.261, 0.2963], ["H", "8g", 0.0324, 0.6661, 0.9554], ["H", "8g", 0.0836, 0.8623, 0.523], ["H", "8g", 0.0942, 0.2357, 0.7388], ["H", "8g", 0.2209, 0.7916, 0.7556], ["C", "8g", 0.0481, 0.7058, 0.3985], ["C", "8g", 0.054, 0.3519, 0.962], ["C", "8g", 0.0708, 0.5945, 0.4052], ["C", "8g", 0.1025, 0.7762, 0.5251], ["C", "8g", 0.1254, 0.2967, 0.8392], ["C", "8g", 0.18, 0.7363, 0.6558], ["P", "2c", 0, 0.5, 0.25], ["O", "8g", 0.1054, 0.9552, 0.852]], "relaxed_in": "r²SCAN+rVV10", "starting_structure": "a measured one from the Crystallography Open Database"}, "values": {"band_gap_eV": 4.9, "gap_type": "indirect", "valence_top_at": "near k = (0.17, 0.33, 0)", "conduction_bottom_at": "near k = (0, 0, 0.59)", "least_direct_gap_eV": 4.99, "least_direct_gap_at": "near k = (0, 0, 0.59)", "band_gap_with_spin_orbit_eV": 4.89, "least_direct_gap_with_spin_orbit_eV": 4.99}, "ground_state": {"method": "r²SCAN+rVV10", "program": "dft", "energy_above_hull_meV_per_atom": 208, "band_gap_eV": 4.12, "band_gap_with_spin_orbit_eV": 4.11, "magnetic_order": "none"}, "notes_on_the_results": {"notes": ["The remaining notes are on the crystal's structure and ground state.", "The crystal's relaxation moved far from the starting structure."]}, "run_times": {"this_property": ["HSE06 single point with band energies, 2 runs (50 atoms, 3×3×3 k-mesh): 79 s (bands at 2 k-points) and 88 s (bands at 7 k-points) on 16 vCPUs (Intel Xeon).", "HSE06+SOC single point with band energies (50 atoms, 3×3×3 k-mesh, bands at 2 k-points): 5.5 min on 32 vCPUs (Intel Xeon).", "Together these used 3.7 vCPU-hours."]}}